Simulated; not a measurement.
{"formula": "AgAsF6", "space_group": "Fm-3m", "property": "spin–orbit splittings at the band edges", "method": {"name": "r²SCAN with spin–orbit coupling", "program": "dft", "known_error": "In our tests on 11 semiconductors with no atom heavier than tellurium, r²SCAN's split-off energies were typically 5% under the measured ones (in Carrier and Wei, arXiv:cond-mat/0403409), while its gaps are usually too narrow, and its spin splittings have had only one test against measurement (Sakano et al., arXiv:1205.3005)."}, "notes": ["The bands, and so the gap, were made self-consistent with spin–orbit coupling, with no atom moved.", "The crystal has an inversion, which with time reversal keeps every level twofold, so no band's spins are split.", "Coordinates of k are in the reciprocal axes of the conventional cell.", "The remaining notes are on the crystal's structure and ground state.", "r²SCAN puts Cu's and Ag's filled d levels too high, so such a compound's gap is typically 1 to 2 eV too narrow, and can close."], "caution": "The crystal's structure or ground state is in some doubt; see the notes after the results.", "values": {"r²SCAN_gap_without_the_coupling_eV": 2.6, "r²SCAN_gap_with_the_coupling_eV": 2.51, "valence_top_at": "near k = (0.83, 0, 0)", "conduction_bottom_at": "Γ", "valence_spin_splitting_meV": 0, "valence_spin_splitting_coefficient_α_eV_Å": 0, "conduction_spin_splitting_meV": 0, "conduction_spin_splitting_coefficient_α_eV_Å": 0}, "structure": {"cell": {"a": 8.34}, "sites": [["Ag", "4a", 0, 0, 0], ["As", "4b", 0.5, 0.5, 0.5], ["F", "24e", 0.291, 0, 0]], "relaxed_in": "r²SCAN", "starting_structure": "a calculated one from the Materials Project"}, "ground_state": {"method": "r²SCAN", "program": "dft", "energy_above_hull_meV_per_atom": 25, "magnetic_order": "none"}, "notes_on_the_results": {"notes": ["Without the coupling, neither edge is a threefold level that lies clear of the other bands, so no split-off energy is given.", "The remaining notes are on the crystal's structure and ground state.", "The crystal lies 25 meV per atom above another structure of this formula, one from Alexandria in space group R-3."]}, "run_times": {"this_property": ["r²SCAN+SOC single point with band energies (8 atoms, 4×4×4 k-mesh, with a search for the band edges over many further k-points): 6 s on 16 vCPUs (AMD EPYC)."]}}